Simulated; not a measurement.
{"formula": "ZnFeSnO4", "space_group": "P4_122", "property": "Bader charges", "method": {"name": "r²SCAN+U (U = 2.5 eV on Fe), with Bader's analysis of the density", "program": "our DFT code", "known_error": "In our tests on over 100 crystals, our DFT code's and VASP's mean charges of an element differed by 0.01 e in the median, and by about 0.3 e at most, in perchlorates, where our DFT code's match a calculation with all the electrons."}, "notes": ["A Bader charge is not an oxidation state: in a salt it's usually smaller, and in an alloy it also counts how the atoms share the space.", "Our own script averages the atoms' charges, and gives any maximum of the density on a bond between two like atoms of a non-metal or metalloid to those atoms.", "The values leave out spin–orbit coupling.", "The remaining notes are on the crystal's structure and ground state.", "In our tests on oxides, the gap in r²SCAN with a U missed measured ones by 0.5 eV on average, and was about as often too wide as too narrow.", "r²SCAN+U can choose the wrong magnetic order, or give one to a crystal that really has none."], "caution": "The crystal's structure or ground state is in some doubt; see the notes after the results.", "structure": {"cell": {"a": 6.215, "c": 8.613}, "sites": [["Zn", "4a", 0, 0.2319, 0], ["Fe", "4c", 0.2435, 0.2435, 0.375], ["Sn", "4b", 0.5, 0.2404, 0], ["O", "8d", 0.0189, 0.2572, 0.7565], ["O", "8d", 0.2579, 0.476, 0.9905]], "relaxed_in": "r²SCAN+U (U = 2.5 eV on Fe)", "starting_structure": "a calculated one from the Open Quantum Materials Database"}, "values": {"mean_charges_e": {"Zn": 1.35, "Fe": 1.44, "Sn": 2.53, "O": -1.33}, "mean_basin_volumes_Å3": {"Zn": 8.8, "Fe": 12.2, "Sn": 9.8, "O": 13.1}}, "ground_state": {"method": "r²SCAN+U", "program": "our DFT code", "energy_above_hull_meV_per_atom": 19, "magnetic_order": "antiferromagnetic"}, "notes_on_the_results": {"notes": ["The remaining notes are on the crystal's structure and ground state.", "The lowest calculated mixture of competing phases rests on the fitted energy of Fe, with which that metal's compounds are usually off by 0.1 eV for each of its atoms, and seldom by over 0.3. Alloys and other metal-rich compounds of Fe are left out in r²SCAN+U, and one of them might lower the mixture."]}, "run_times": {"this_property": ["Our DFT code, r²SCAN+U single point with Bader charges (28 atoms, 180 k-points, spin-polarised): 2.6 min on 16 vCPUs (Intel Xeon)."]}}